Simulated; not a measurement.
{"formula": "KIn2PuI6", "space_group": "R3", "property": "electric field gradients and quadrupole couplings", "method": {"name": "r²SCAN+U (U = 1 eV on Pu)", "program": "dft", "known_error": "In our tests on 74 crystals, none a known magnet or with a U, 83 quadrupole couplings lay typically 10% from the measured ones, but small ones can be far off, and in four salts with nearly degenerate d orbitals Fe's Mössbauer splittings were mostly 1.6 to 3 times too large."}, "notes": ["The gradients are for atoms at rest. Vzz is the tensor's principal value of largest size. A coupling is the size of eQVzz/h, for the isotope's tabulated quadrupole moment Q (Stone, IAEA, INDC(NDS)-0833, 2021). A site's number counts its element's sites in the structure's order.", "Spin–orbit coupling is left out, which can move the gradients at and beside In, Pu and I. In our tests it moved some heavy elements' by next to nothing, and Bi's in Bi₂Se₃ by over half.", "The remaining notes are on the crystal's structure and ground state.", "r²SCAN+U can choose the wrong magnetic order, or give one to a crystal that really has none."], "caution": "Some of these results are doubtful; see the notes after them.", "structure": {"cell": {"a": 8.652, "c": 22.174}, "sites": [["K", "3a", 0, 0, 0], ["In", "3a", 0, 0, 0.1977], ["In", "3a", 0, 0, 0.7086], ["Pu", "3a", 0, 0, 0.5103], ["I", "9b", 0.0568, 0.3444, 0.1012], ["I", "9b", 0.0512, 0.6667, 0.2659]], "relaxed_in": "r²SCAN+U (U = 1 eV on Pu)", "starting_structure": "a calculated one from the Alexandria database"}, "values": {"sites": {"K": {"Vzz_1e21_V_per_m2": 0.43, "asymmetry": 0.2, "isotope": "39K", "quadrupole_coupling_size_MHz": 0.63, "highest_NQR_line_MHz": 0.317}, "In1": {"Vzz_1e21_V_per_m2": 0.63, "asymmetry": 0.02, "isotope": "115In", "quadrupole_coupling_size_MHz": 11.8, "highest_NQR_line_MHz": 1.96}, "In2": {"Vzz_1e21_V_per_m2": -0.65, "asymmetry": 0.15, "isotope": "115In", "quadrupole_coupling_size_MHz": 12.2, "highest_NQR_line_MHz": 2.02}, "Pu": {"Vzz_1e21_V_per_m2": null}, "I1": {"Vzz_1e21_V_per_m2": -11.9, "asymmetry": 0.89, "Vzz_axis": "at 86° to its shortest bond (to Pu)", "isotope": "127I", "quadrupole_coupling_size_MHz": 199, "highest_NQR_line_MHz": 53.5}, "I2": {"Vzz_1e21_V_per_m2": -12.3, "asymmetry": 0.4, "isotope": "127I", "quadrupole_coupling_size_MHz": 205, "highest_NQR_line_MHz": 59.8}}}, "ground_state": {"method": "r²SCAN+U", "program": "dft", "energy_above_hull_meV_per_atom": 29, "magnetic_order": "ferromagnetic", "kind_of_order_is_decided_in_this_method": false}, "notes_on_the_results": {"notes": ["In 10²¹ V/m², Vzz comes out as +5.74 (asymmetry 0.61) at Pu. That isn't given as a value, since the f shell may be partly filled, and this calculation can't be relied on for which of its orbitals are filled.", "By Löwdin's projections, I1's p orbital along the axis of Vzz holds 1.85 electrons, and the two across it 1.74 each on average; I2's p orbital along the axis of Vzz holds 1.85 electrons, and the two across it 1.74 each on average. These counts move charge from anions to cations, so they compare only between sites with like neighbours, and to about 0.03 electron. In our tests an imbalance of under 0.2 electron followed the gradient poorly.", "The gradients are those of the magnetic state, whose order, uneven filling of the orbitals or slight distortion can give a site a gradient or an asymmetry that the structure's symmetry forbids. Where it makes a site's atoms differ, the largest is given. Vzz runs from −11.9 to −10.2 at I1 and from −12.3 to −10.8 at I2. An NQR line leaves out the hyperfine field of that order, which would split it.", "Where the asymmetry is near 1, Vzz's sign and axis say little.", "The remaining notes are on the crystal's structure and ground state.", "The ground state's moments on plutonium are the spins alone, without the orbital moments that spin–orbit coupling brings. The real moments on plutonium, and their order, may be quite different, or they may vanish.", "The magnetic order is undecided, since the lowest states are too close to rank with confidence. The spins lie 8.6 Å or more apart and hardly couple, so they would be paramagnetic at all but the lowest temperatures.", "An order of the f orbitals shifts atoms by up to 0.03 Å, which is averaged out in the structure that is given.", "The electrons with a U may settle in several states, and this is the lowest that a search found in this cell."]}, "run_times": {"this_property": ["r²SCAN+U single point with electric field gradients (10 atoms, 90 k-points, spin-polarised): 1.9 min on 16 vCPUs (Intel Xeon).", "r²SCAN+U single point (10 atoms, 90 k-points, spin-polarised): 2.1 min on 16 vCPUs (AMD EPYC).", "Together these used 65 vCPU-minutes."]}}